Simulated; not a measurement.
{"material": "amorphous Si₁₁Ge₅Se₆₁Te₂₃", "family": "selector and phase-change alloys", "design": {"base": "Se", "second": "Ge", "second_percent": 5, "third": "Si", "third_percent": 11, "fourth": "Te", "fourth_percent": 23}, "nominal_atomic_percent": {"Ge": 5.0, "Se": 61.0, "Si": 11.0, "Te": 23.0}, "method": "One cell of this glass, which learned potentials quenched from the melt and DFT then relaxed. One cell's values scatter about the glass's. The melts were cooled under a load, which was chosen to bring six trial glasses near their measured densities. So fast a quench leaves more disorder than a real glass has, and the composition may really crystallise or unmix. VASP then calculated the cells in r²SCAN+rVV10 at one k-point, without spin. A cell counts as relaxed if no force is over 0.15 eV/Å. A learned potential proposes how the ions follow a strain or a field, and directions in which it slides are pinned. That can leave one cell's modulus a fifth too high. The moduli are Voigt's averages, an upper bound. Neighbours are counted within 0.4 Å of the sum of their covalent radii but not across four-membered rings, and their means are over the atoms. The mean bond length averages each kind of bond's median. The formation energy is from the elements' crystals and molecules, whose runs had their own cutoff and k-meshes, with no correction. The electrons' responses are plain r²SCAN's. The spectrum is of independent electrons on a finer mesh, with the empty bands raised by HSE06's shift. Tauc's line is fitted where α is 100,000 to 400,000 per cm. The index is at 1550 nm, from that spectrum alone. The index leaves out the defects' absorption, below the Tauc gap or under 0.25 eV in r²SCAN. A nearly gapless cell's index can be a fifth from the others'.", "check_against_measurements": {"summary": "Against measurements on chalcogenide films and glasses, this method's mean error, and its root-mean-square error in a change, were: density 3% low and 4% (32 cases, and 1 with no value); Young's modulus 14% low and 20% (32 cases); index 7% high and 11% (18 cases); dielectric constant κ 4% high and 24% (8 cases, and 2 with no value); Tauc gap 22% low and 29% (27 cases). Over amorphous materials of all sorts, they were 1% high and 2% for 50 bond lengths, and 1% high and 13% for 53 coordination numbers. Between like materials the Tauc gap did no better than predicting no change. There were too few cases to judge dielectric constant κ. No formation energy or thermal conductivity was compared.", "properties": {"density": {"bar": "met", "least_change_taken_as_resolved": "10%"}, "Young's modulus": {"bar": "missed, with an error in a change of 20%, against a bar of 13% and 44% for predicting no change", "least_change_taken_as_resolved": "22%"}, "refractive index": {"bar": "missed, with an error in a change of 11%, against a bar of 3.5% and 22% for predicting no change", "least_change_taken_as_resolved": "13%"}, "mean bond length": {"bar": "missed, with an error in a change of 2.7% among films, against a bar of 2% and 22% for predicting no change", "least_change_taken_as_resolved": "4%"}, "mean coordination number": {"bar": "missed, with an error in a change of 13% (15% among films), against a bar of 10% and 69% for predicting no change", "least_change_taken_as_resolved": "17%"}}, "failed": {"Tauc gap, between like materials": "an error in a change of 29%, against a bar of 9% and 24% for predicting no change"}}, "atoms_in_the_cell": {"Ge": 5, "Se": 61, "Si": 11, "Te": 23}, "density_g_per_cm3": 4.323, "youngs_modulus_gpa": 13.449, "mean_coordination": 2.42, "mean_bond_length_angstrom": 2.45, "formation_energy_ev_per_atom": -0.114, "bulk_modulus_gpa": 10.263, "shear_modulus_gpa": 5.247, "failures": [], "structure_from_the_learned_potential": {"cubic_cell_side_angstrom": 14.749, "positions_angstrom": {"Ge": [[2.277, 14.282, 7.638], [4.109, 2.22, 5.68], [11.778, 0.798, 4.907], [0.312, 9.898, 1.184], [9.058, 2.08, 2.908]], "Se": [[14.596, 3.998, 3.294], [6.67, 7.864, 12.475], [11.597, 14.358, 10.092], [0.562, 5.069, 7.029], [11.59, 2.865, 11.845], [10.602, 14.321, 6.567], [1.052, 12.44, 13.398], [12.292, 11.414, 12.107], [8.298, 14.671, 3.531], [8.048, 3.815, 11.973], [9.025, 2.115, 8.893], [10.64, 2.858, 4.53], [7.358, 11.632, 12.669], [6.897, 7.804, 2.409], [3.009, 5.052, 9.229], [2.203, 10.96, 2.049], [2.577, 1.877, 7.476], [9.566, 11.321, 3.511], [12.232, 6.747, 14.122], [0.117, 13.947, 8.488], [4.192, 0.767, 3.779], [7.063, 3.38, 3.104], [8.635, 0.358, 12.157], [9.691, 12.985, 0.451], [11.962, 3.27, 1.044], [2.305, 9.275, 10.695], [2.527, 13.43, 5.44], [11.656, 5.557, 1.374], [6.782, 12.909, 6.828], [0.661, 5.13, 0.008], [13.091, 11.196, 1.011], [0.166, 8.357, 5.573], [0.792, 8.779, 13.845], [8.669, 6.393, 2.869], [13.849, 11.758, 6.494], [6.442, 10.072, 9.485], [4.495, 6.888, 9.165], [0.412, 1.597, 3.743], [4.292, 14.352, 12.674], [13.189, 9.855, 5.217], [4.562, 5.469, 14.487], [9.466, 8.866, 11.691], [0.614, 2.498, 12.973], [14.014, 1.201, 5.676], [9.403, 11.926, 9.427], [14.377, 7.9, 2.307], [12.606, 2.458, 8.294], [6.524, 1.945, 0.13], [3.771, 13.202, 9.204], [9.866, 2.275, 0.65], [6.285, 2.393, 6.659], [3.275, 4.177, 4.653], [12.644, 14.397, 13.795], [3.313, 8.771, 8.556], [6.302, 11.776, 1.599], [8.472, 9.801, 6.392], [8.878, 9.299, 0.395], [12.096, 14.178, 3.004], [5.24, 6.593, 3.712], [5.168, 9.913, 0.367], [7.191, 4.107, 5.315]], "Si": [[12.797, 1.529, 10.392], [8.514, 11.285, 1.466], [9.486, 2.222, 11.145], [14.342, 7.138, 0.154], [7.014, 1.89, 12.664], [7.743, 11.253, 8.004], [13.523, 12.251, 13.753], [7.027, 9.672, 13.837], [9.978, 13.419, 2.661], [10.911, 0.932, 8.357], [8.229, 10.598, 10.841]], "Te": [[14.452, 1.047, 0.168], [0.466, 0.963, 10.881], [13.593, 10.446, 8.787], [4.206, 7.7, 13.207], [1.735, 5.253, 11.451], [13.206, 8.759, 11.466], [3.397, 2.875, 2.377], [10.979, 8.15, 9.743], [2.731, 5.82, 1.434], [8.241, 7.732, 7.885], [14.443, 7.325, 8.001], [1.483, 13.366, 1.009], [4.828, 1.719, 11.363], [3.468, 8.381, 3.902], [2.069, 11.004, 6.075], [10.304, 6.313, 6.593], [4.353, 0.395, 0.38], [4.72, 10.153, 5.587], [1.17, 11.486, 9.976], [10.463, 7.624, 4.248], [13.424, 4.713, 5.325], [13.904, 5.893, 10.698], [5.998, 14.39, 8.863]]}}, "structure_relaxed_by_dft": {"cubic_cell_side_angstrom": 14.79, "positions_angstrom": {"Ge": [[2.346, 14.355, 7.685], [4.174, 2.198, 5.618], [11.887, 0.881, 4.906], [0.026, 9.865, 1.239], [9.161, 2.055, 2.88]], "Se": [[14.596, 4.227, 3.217], [6.568, 8.026, 12.567], [11.73, 14.431, 10.077], [0.662, 5.134, 6.932], [11.744, 2.856, 11.921], [10.736, 14.434, 6.595], [0.97, 12.449, 13.661], [12.44, 11.591, 11.99], [8.433, 14.694, 3.582], [8.17, 3.668, 12.218], [9.158, 2.195, 8.956], [10.669, 2.906, 4.528], [7.321, 11.754, 12.82], [6.985, 7.663, 2.368], [3.07, 5.198, 9.31], [1.852, 10.906, 2.282], [2.641, 1.898, 7.431], [9.708, 11.343, 3.568], [12.327, 6.587, 13.734], [0.154, 14.048, 8.429], [4.131, 0.713, 3.763], [7.106, 3.278, 2.915], [8.883, 0.249, 12.128], [9.766, 13.003, 0.505], [11.912, 3.539, 1.134], [2.319, 9.428, 10.556], [2.694, 13.336, 5.55], [11.151, 5.745, 0.834], [6.831, 12.952, 6.859], [0.63, 5.144, 14.775], [12.868, 11.185, 0.959], [0.172, 8.388, 5.43], [0.666, 8.836, 13.937], [8.765, 6.276, 3.013], [14.081, 11.86, 6.307], [6.453, 10.173, 9.577], [4.557, 7.012, 9.245], [0.394, 1.735, 3.578], [4.021, 14.53, 12.648], [13.306, 9.956, 5.018], [4.453, 5.67, 14.554], [9.489, 9.024, 11.82], [0.604, 2.418, 13.096], [14.162, 1.326, 5.573], [9.381, 12.064, 9.578], [14.005, 7.831, 2.215], [12.767, 2.528, 8.342], [6.841, 1.042, 0.195], [3.817, 13.316, 9.301], [10.122, 2.088, 0.668], [6.41, 2.359, 6.482], [3.257, 4.126, 4.602], [12.62, 14.46, 13.832], [3.293, 8.712, 8.179], [6.395, 11.821, 1.784], [8.637, 9.878, 6.514], [8.902, 9.345, 0.434], [12.231, 14.185, 3.084], [5.236, 6.512, 3.583], [5.183, 10.013, 0.53], [7.191, 4.108, 5.116]], "Si": [[12.94, 1.548, 10.426], [8.597, 11.314, 1.554], [9.643, 2.208, 11.216], [14.265, 7.109, 0.07], [7.21, 1.647, 12.815], [7.796, 11.326, 8.103], [13.468, 12.302, 13.824], [7.003, 9.782, 13.981], [10.114, 13.445, 2.714], [11.05, 1.01, 8.377], [8.207, 10.726, 10.986]], "Te": [[14.374, 1.034, 0.256], [0.526, 0.898, 11.018], [13.55, 10.341, 8.759], [4.124, 7.935, 13.363], [1.697, 5.446, 11.454], [13.189, 8.9, 11.28], [3.412, 2.839, 2.297], [10.752, 8.161, 9.74], [2.64, 5.83, 1.507], [8.234, 7.787, 7.943], [14.524, 7.356, 7.913], [1.225, 13.377, 1.237], [5.006, 1.827, 11.578], [3.586, 8.404, 3.965], [1.859, 11.043, 6.275], [10.344, 6.368, 6.731], [4.348, 0.224, 0.348], [4.756, 9.623, 6.093], [1.035, 11.465, 10.025], [10.488, 7.626, 4.344], [13.489, 4.747, 5.324], [13.931, 5.989, 10.57], [6.036, 14.445, 8.819]]}}, "run_times": ["melt and quench on a learned NEP in LAMMPS, and an anneal on PET-MAD-S 1.6, 6 runs (100 atoms): 961 to 1,336 s each on 4 vCPUs (AMD EPYC).", "r²SCAN+rVV10 relaxation in VASP, 6 runs (100 atoms): 1,092 to 7,732 s each on 16 vCPUs (AMD EPYC).", "r²SCAN response to a field in VASP, with no result, 2 runs: 137 to 606 s each on 16 vCPUs (AMD EPYC).", "r²SCAN+rVV10 elastic constants in VASP, 5 runs (100 atoms): 1,189 to 2,165 s each on 16 vCPUs (AMD EPYC).", "HSE06 levels in VASP, 4 runs (100 atoms): 163 to 2,286 s each on 16 vCPUs (AMD EPYC).", "r²SCAN optical spectrum in VASP, 4 runs (100 atoms): 753 to 975 s each on 16 vCPUs (AMD EPYC).", "r²SCAN response to a field in VASP, 2 runs (100 atoms): 2,875 to 3,220 s each on 16 vCPUs (AMD EPYC).", "r²SCAN+rVV10 force constants in VASP, 2 runs (100 atoms): 766 to 839 s each on 16 vCPUs (AMD EPYC, Intel Xeon).", "r²SCAN+rVV10 elastic constants in VASP, with no result: 9,261 s on 16 vCPUs (Intel Xeon)."]}